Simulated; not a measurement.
{"formula": "RbBO2", "space_group": "R-3c", "property": "relaxed structure and ground state", "method": {"name": "PBEsol", "program": "dft", "in_general": "The crystal is relaxed with density functional theory in a plane-wave PAW code, using PBEsol, a GGA functional, with spin. DFT starts from a learned potential's guess (PET-MAD or PET-OMat) where that lies near the starting structure, and from the starting structure too where the guess goes far. A few collinear magnetic orders are tried wherever a moment survives, and the relaxation keeps the starting symmetry unless such an order lowers it. All this is at 0 K, for perfectly ordered crystals, without zero-point energy, spin–orbit coupling, a Hubbard U or long-range dispersion forces."}, "structure": {"cell": {"a": 13.11, "c": 7.739}, "sites": [["Rb", "18e", 0.4396, 0, 0.25], ["B", "18e", 0.1104, 0, 0.25], ["O", "18e", 0.2112, 0, 0.25], ["O", "18e", 0.8942, 0, 0.25]], "relaxed_in": "PBEsol", "starting_structure": "a measured one from the Crystallography Open Database", "before_relaxation": {"space_group": "R-3c", "cell": {"a": 13.157, "c": 7.743}, "sites": [["Rb", "18e", 0.4382, 0, 0.25], ["B", "18e", 0.1092, 0, 0.25], ["O", "18e", 0.2091, 0, 0.25], ["O", "18e", 0.8954, 0, 0.25]]}}, "values": {"volume_Å3_per_atom": 16.0, "density_g_per_cm3": 3.33, "formation_energy_eV_per_atom": -2.308, "band_gap_eV": 4.01, "least_direct_gap_eV": 4.01, "magnetic_order": "none"}, "measured": ["Measured at an unlisted temperature: a = 13.157 Å and c = 7.743 Å (Schmid and Schnick, Acta Crystallographica C, 2004; COD 2014187). The relaxed volume is 0.8% smaller. In the measured cell, the relaxed fractional coordinates put every atom within 0.03 Å of its measured place."], "notes_on_the_results": {"notes": ["Relaxed RbBO₂: space group R-3c, 24 atoms in the primitive cell, 16.00 Å³ per atom, 3.33 g/cm³", "Neighbours: Rb has 7 O (4 at 2.89 and 3 at 2.99 Å). B has 3 O (1 at 1.32 and 2 at 1.42 Å). O1 has 1 B at 1.32 Å and 5 Rb (2 at 2.89 and 3 at 2.99 Å). O2 has 2 B at 1.42 Å (124° apart) and 2 Rb at 2.89 Å. The shortest Rb–B distance is 3.22 Å and Rb–Rb 3.53 Å.", "Formation energy: −2.308 eV per atom, from bcc Rb (space group Im-3m), α-rhombohedral B (space group R-3m) and O₂ molecules.", "Magnetism: no moments survive from a start with parallel spins.", "Band gap (PBEsol): 4.01 eV, direct, at Γ."]}, "run_times": {"this_calculation": ["The learned potential PET-MAD, first guess at the structure, which DFT may not use (24 atoms): 9 s on 4 vCPUs (AMD EPYC).", "PBEsol single point, 2 runs (24 atoms): 8 s (3×3×3 k-mesh, spin-polarised) and 9 s (5×5×5 k-mesh) on 4 vCPUs (AMD EPYC).", "PBEsol relaxation (24 atoms, 3×3×3 k-mesh, 7 steps): 8 s on 4 vCPUs (AMD EPYC).", "PBEsol single point with band energies (24 atoms, 3×3×3 k-mesh, bands at 44 k-points): 5 s on 16 vCPUs (AMD EPYC).", "PBEsol single point with band energies (24 atoms, 3×3×3 k-mesh, bands at 3 k-points): 4 s on 4 vCPUs (AMD EPYC).", "Together these used 3.9 vCPU-minutes."]}}